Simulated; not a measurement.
{"formula": "InP", "space_group": "F-43m", "property": "a dopant's or impurity's charge states, levels and formation energy", "of": {"defect": "Bi on In's site"}, "series": ["Guests on In's site in InP (F-43m)", "Bi on In's site in different crystals"], "results": {"r²SCAN+rVV10": {"method": {"name": "r²SCAN+rVV10 supercell at one k-point, searched from several starting structures in PBEsol, corrected for its size, and set against HSE06's band edges, with the energies of the states that are stable or nearly so from a larger supercell of 128 atoms at four k-points", "program": "VASP 6.6.1 for the supercells and the alignment of the band edges, and our DFT code for the host's permittivities, gap in HSE06 and competing phases, with our own scripts for the search, the relaxations and the size correction", "known_error": "As it's run here, against 16 measured levels of s and p elements on a site (12 in Si or Ge), this method was 0.09 eV off on average, or 7% of the gap (34% at worst), where guessing mid-gap is 31% off. That passed our mark. It gave no value for 2 more. The tests of the method as it's run here weren't blind: the calculation, and our rules for which values count, were refined after results on those cases had been seen, though nothing was fitted to them. Formation energies were checked only for 8 interstitial 3d metals in Si, and were 0.43 eV (16%) from measured ones on average, and mostly too low.", "formation_energies": "They are VASP's, all lowered by 0.02 eV, which is our DFT code's difference from it on single points at a charge of +1, each with its own elements. That is because VASP's PAW files here are lighter."}, "values": {"host_band_gap_in_HSE06_eV": 1.42, "stable_charges": [2, 1, 0], "further_charges_may_be_stable": true, "transition_levels": [{"charges": "+2/+1", "above_valence_band_eV": 0.19, "below_conduction_band_eV": 1.22}, {"charges": "+1/0", "above_valence_band_eV": 0.76, "below_conduction_band_eV": 0.65}], "formation_energy_with_fermi_level_at_valence_band_top_eV": {"+2": 0.46, "+1": 0.65, "0": 1.41}, "formation_energy_with_fermi_level_in_mid_gap_eV": 1.35, "growth_for_these_energies": {"favours_the_defect": "most", "chemical_potentials_from_elements_at_0_K_eV": {"Bi": 0.0, "In": -0.71}, "in_equilibrium_with": ["elemental Bi", "elemental P"]}, "unpaired_electrons": {"+2": 0, "+1": 1, "0": 0}}, "bader_charges": {"method": "Bader's partition of r²SCAN+rVV10's density in our DFT code, on VASP's structures and spins, in units of e. They are usually much smaller than formal charges.", "by_the_cell's_charge": {"+2": {"guest": 0.82, "atom_that_it_replaces": 0.97, "nearest_neighbours": [{"element": "P", "count": 4, "mean_charge": -0.78, "in_the_perfect_crystal": -0.97}]}, "+1": {"guest": 0.83, "atom_that_it_replaces": 0.97, "nearest_neighbours": [{"element": "P", "count": 4, "mean_charge": -0.86, "in_the_perfect_crystal": -0.97}]}, "0": {"guest": 0.85, "atom_that_it_replaces": 0.97, "nearest_neighbours": [{"element": "P", "count": 4, "mean_charge": -0.95, "in_the_perfect_crystal": -0.97}]}}}, "second_code": {"method": "Our DFT code repeated the stable states in r²SCAN+rVV10 as single points on VASP's structures and spins, with its own PAW files and its own energies of the elements. It then searched each for a lower electronic state, with the spin free and the atoms held. The structures, the band edges, any change in a larger supercell and any hydrogen-like estimate are taken from the first calculation, so those aren't checked.", "levels_above_valence_band": {"(+2/+1)": {"VASP_eV": 0.19, "dft_eV": 0.23, "difference_as_percent_of_the_gap": 2.6}, "(+1/0)": {"VASP_eV": 0.76, "dft_eV": 0.77, "difference_as_percent_of_the_gap": 0.4}}, "formation_energy_from_the_elements_in_mid_gap": {"VASP_eV": 2.08, "dft_eV": 2.06, "difference_as_percent": -1.0}, "search_by_charge": {"+2": "It found no state more than 0.05 eV lower.", "+1": "It found no state more than 0.05 eV lower.", "0": "It found no state more than 0.05 eV lower."}}, "g0w0": {"method": "Our DFT code ran G₀W₀ from r²SCAN, without spin–orbit coupling, on the host's own cell, with a k-mesh of 4×4×4, and on the defect's closed shells, with the supercell's 54 sites and one k-point. A closed shell's quasiparticle gives the level with the atoms held, and our own code corrects that for the cell's size, taking its charge as a point. VASP's energy of the relaxation that follows is added where an electron leaves, and subtracted where one arrives. A level that takes several electrons at once is the mean of its steps. These levels weren't converged in the cell's size or checked against measurements, and a d or f level can depend strongly on the functional from which G₀W₀ starts.", "host's_gap_eV": 1.41, "levels": {"(+2/+1)": {"r²SCAN+rVV10's_level_as_percent_of_HSE06's_gap": 13, "G₀W₀'s_level_above_its_valence_band_eV": 0.26, "as_percent_of_its_gap": 19, "steps": [{"from_charge": 2, "to_charge": 1, "G₀W₀'s_level_with_the_atoms_held_eV": 0.47, "r²SCAN+rVV10's_relaxation_energy_eV": 0.22, "change_in_a_larger_supercell_eV": 0.02}]}, "(+1/0)": {"r²SCAN+rVV10's_level_as_percent_of_HSE06's_gap": 54, "G₀W₀'s_level_above_its_valence_band_eV": 0.8, "as_percent_of_its_gap": 56, "steps": [{"from_charge": 0, "to_charge": 1, "G₀W₀'s_level_with_the_atoms_held_eV": 0.56, "r²SCAN+rVV10's_relaxation_energy_eV": 0.21, "change_in_a_larger_supercell_eV": 0.02}]}}}}, "HSE06": {"method": {"name": "HSE06 supercell at one k-point, with the atoms relaxed from where r²SCAN+rVV10 left them after a search in PBEsol, and corrected for its size, with r²SCAN+rVV10's changes of energy in a larger supercell of 128 atoms at four k-points", "program": "Our DFT code, after the semilocal runs in VASP 6.6.1, with our own scripts for the search, the relaxations and the size correction", "known_error": "As it's run here, against 18 measured levels of s and p elements on a site (13 in Si or Ge), this method was 0.08 eV off on average, or 9% of the gap (36% at worst), and mostly too high, where guessing mid-gap is 32% off. That passed our mark. The tests of the method as it's run here weren't blind: the calculation, and our rules for which values count, were refined after results on those cases had been seen, though nothing was fitted to them."}, "values": {"host_band_gap_eV": 1.42, "stable_charges": [2, 1, 0], "further_charges_may_be_stable": true, "transition_levels": [{"charges": "+2/+1", "above_valence_band_eV": 0.31, "below_conduction_band_eV": 1.11}, {"charges": "+1/0", "above_valence_band_eV": 0.79, "below_conduction_band_eV": 0.62}], "capture_of_a_carrier": {"check_of_the_relaxation_energy": {"method": "r²SCAN+rVV10 in VASP, on its own structures, corrected for each cell's size", "in_the_first_supercell_at_one_k_point_eV": 0.21, "in_128_atoms_with_four_k_points_eV": 0.16}, "charge_before": 0, "captures": "hole", "zero_phonon_line_eV": 0.79, "relaxation_energy_eV": 0.19, "mean_phonon_energy_meV": 27, "huang_rhys_factor": 7.0, "classical_barrier_to_nonradiative_capture_eV": 0.48, "emission_peak_if_radiative_eV": 0.6, "emission_width_at_300_K_eV": 0.24}}}, "DD-RSH-CAM": {"method": {"name": "DD-RSH-CAM supercell at one k-point, with the atoms relaxed from where r²SCAN+rVV10 left them after a search in PBEsol, and corrected for its size, with r²SCAN+rVV10's changes of energy in a larger supercell of 128 atoms at four k-points", "program": "Our DFT code, after the semilocal runs in VASP 6.6.1, with our own scripts for the search, the relaxations and the size correction", "known_error": "As it's run here, against 16 measured levels of s and p elements on a site (13 in Si or Ge), this method was 0.10 eV off on average, or 10% of the gap (42% at worst), and mostly too high, where guessing mid-gap is 31% off. That passed our mark. It gave no value for 2 more. The tests of the method as it's run here weren't blind: the calculation, and our rules for which values count, were refined after results on those cases had been seen, though nothing was fitted to them."}, "values": {"host_band_gap_eV": 1.45, "stable_charges": [2, 1, 0], "further_charges_may_be_stable": true, "transition_levels": [{"charges": "+2/+1", "above_valence_band_eV": 0.4, "below_conduction_band_eV": 1.05}, {"charges": "+1/0", "above_valence_band_eV": 0.87, "below_conduction_band_eV": 0.58}], "capture_of_a_carrier": {"check_of_the_relaxation_energy": {"method": "r²SCAN+rVV10 in VASP, on its own structures, corrected for each cell's size", "in_the_first_supercell_at_one_k_point_eV": 0.21, "in_128_atoms_with_four_k_points_eV": 0.16}, "charge_before": 0, "captures": "hole", "zero_phonon_line_eV": 0.87, "relaxation_energy_eV": 0.19, "mean_phonon_energy_meV": 27, "huang_rhys_factor": 7.0, "classical_barrier_to_nonradiative_capture_eV": 0.62, "emission_peak_if_radiative_eV": 0.68, "emission_width_at_300_K_eV": 0.24}}}}, "formation_energy_from_the_elements_in_mid_gap": {"about": "The guest comes from its element at 0 K, and any atom that it replaces returns to its own, so no compound limits their chemical potentials. The Fermi level is in the middle of HSE06's gap, and each method has its own lowest charge there. The elements have r²SCAN's structures and magnetic orders in each method, but for weak moments and moves worth under 0.05 eV, and any change that r²SCAN found in a larger supercell is added in each. Unless it's noted otherwise, the r²SCAN and rev-vdW-DF2 values are VASP's, shifted by our DFT code's difference from it on single points in r²SCAN. The HSE06 value comes from the same code and supercells as its levels, with no dispersion forces. The rev-vdW-DF2 value comes from single points in VASP on r²SCAN's structures and spins, at each charge within 0.5 eV of the lowest in r²SCAN. HSE06's and rev-vdW-DF2's formation energies haven't been checked against measurements. The charge in mid-gap is +1 in r²SCAN+rVV10, +1 in HSE06, 0 in rev-vdW-DF2.", "r²SCAN+rVV10": {"program": "VASP, shifted towards our DFT code", "charge": 1, "energy_eV": 2.06}, "HSE06": {"program": "our DFT code", "charge": 1, "energy_eV": 2.1, "by_charge_with_fermi_level_at_valence_band_top_eV": {"+2": 1.08, "+1": 1.39, "0": 2.18}}, "rev-vdW-DF2": {"program": "VASP, shifted towards our DFT code", "charge": 0, "energy_eV": 1.81}, "agreement": {"on_the_sign": "they agree", "spread_eV": 0.29, "spread_as_percent_of_the_mean_size": 15}}, "explaining_quantities": {"about": "These are for the first supercell, and the charges that came out stable, except those whose energy is only an estimate. Each functional relaxes from the last one's structure, and stops once it's predicted to gain under 8 meV more (16 in r²SCAN, after its first step), so distances may be a few hundredths of an Å off its own minimum, or still the last one's. One k-point can split bonds that should be equal, by as much as 6% for a soft centre in a narrow gap, and so a splitting of that size doesn't show a real distortion. A guest's move off its site may be false too. Orbitals are Kohn–Sham ones at the supercell's one k-point, which misses the band edges, and count from that functional's own valence-band top with no correction for the cell's charge, so they aren't transition levels. The nearest atoms needn't all be bonded.", "host_band_edges_on_r²SCAN+rVV10's_structure_with_the_mean_potentials_aligned": {"r²SCAN+rVV10": {"valence_band_top_eV": 0.0, "conduction_band_bottom_eV": 1.06}, "HSE06": {"valence_band_top_eV": -0.24, "conduction_band_bottom_eV": 1.18}}, "host_static_permittivity_in_r²SCAN_principal_values": [12.5, 12.5, 12.5], "r²SCAN+rVV10": {"moments_and_shares": "within VASP's atomic spheres", "nearest_atoms_of_the_replaced_atom_Å": {"P": [2.54, 2.55, 2.55, 2.55]}, "by_charge": {"+2": {"no_atom_moved_in_this_functional": true, "nearest_atoms_Å": {"P": [2.62, 2.62, 2.63, 2.63]}, "guest_off_its_site_Å": 0.03, "largest_move_of_a_host_atom_Å": 0.1, "the_cell's_moment_μB": 0, "highest_filled_orbital": {"eV": -0.18, "percent_on_the_guest": 0}, "lowest_empty_orbital": {"eV": 0.39, "percent_on_the_guest": 20}}, "+1": {"nearest_atoms_Å": {"P": [2.69, 2.69, 2.71, 2.71]}, "guest_off_its_site_Å": 0.02, "largest_move_of_a_host_atom_Å": 0.17, "the_cell's_moment_μB": 1, "moment_on_the_guest_μB": 0.0, "highest_filled_orbital": {"eV": 0.21, "percent_on_the_guest": 18}, "lowest_empty_orbital": {"eV": 0.69, "percent_on_the_guest": 19}}, "0": {"nearest_atoms_Å": {"P": [2.71, 2.72, 2.76, 2.76]}, "largest_move_of_a_host_atom_Å": 0.31, "the_cell's_moment_μB": 0, "highest_filled_orbital": {"eV": 0.52, "percent_on_the_guest": 19}, "lowest_empty_orbital": {"eV": 2.04, "percent_on_the_guest": 16}}}}, "HSE06": {"moments_and_shares": "Hirshfeld's and Voronoi's, in our DFT code", "nearest_atoms_of_the_replaced_atom_Å": {"P": [2.54, 2.55, 2.55, 2.55]}, "by_charge": {"+2": {"nearest_atoms_Å": {"P": [2.61, 2.61, 2.62, 2.62]}, "guest_off_its_site_Å": 0.03, "largest_move_of_a_host_atom_Å": 0.1, "the_cell's_moment_μB": 0, "highest_filled_orbital": {"eV": -0.23, "percent_on_the_guest": 0}, "lowest_empty_orbital": {"eV": 0.91, "percent_on_the_guest": 12}}, "+1": {"nearest_atoms_Å": {"P": [2.66, 2.66, 2.68, 2.68]}, "guest_off_its_site_Å": 0.03, "largest_move_of_a_host_atom_Å": 0.14, "the_cell's_moment_μB": 1, "moment_on_the_guest_μB": 0.07, "highest_filled_orbital": {"eV": 0.37, "percent_on_the_guest": 12}, "lowest_empty_orbital": {"eV": 1.15, "percent_on_the_guest": 12}}, "0": {"nearest_atoms_Å": {"P": [2.68, 2.69, 2.73, 2.73]}, "largest_move_of_a_host_atom_Å": 0.27, "the_cell's_moment_μB": 0, "highest_filled_orbital": {"eV": 0.63, "percent_on_the_guest": 12}, "lowest_empty_orbital": {"eV": 2.48, "percent_on_the_guest": 12}}}}, "DD-RSH-CAM": {"moments_and_shares": "Hirshfeld's and Voronoi's, in our DFT code", "nearest_atoms_of_the_replaced_atom_Å": {"P": [2.54, 2.55, 2.55, 2.55]}, "by_charge": {"+2": {"nearest_atoms_Å": {"P": [2.61, 2.61, 2.61, 2.61]}, "guest_off_its_site_Å": 0.03, "largest_move_of_a_host_atom_Å": 0.09, "the_cell's_moment_μB": 0, "highest_filled_orbital": {"eV": -0.23, "percent_on_the_guest": 0}, "lowest_empty_orbital": {"eV": 1.06, "percent_on_the_guest": 12}}, "+1": {"nearest_atoms_Å": {"P": [2.65, 2.66, 2.67, 2.67]}, "guest_off_its_site_Å": 0.03, "largest_move_of_a_host_atom_Å": 0.14, "the_cell's_moment_μB": 1, "moment_on_the_guest_μB": 0.08, "highest_filled_orbital": {"eV": 0.41, "percent_on_the_guest": 12}, "lowest_empty_orbital": {"eV": 1.29, "percent_on_the_guest": 12}}, "0": {"nearest_atoms_Å": {"P": [2.67, 2.68, 2.72, 2.72]}, "largest_move_of_a_host_atom_Å": 0.27, "the_cell's_moment_μB": 0, "highest_filled_orbital": {"eV": 0.66, "percent_on_the_guest": 12}, "lowest_empty_orbital": {"eV": 2.55, "percent_on_the_guest": 13}}}}}, "structure": {"host": {"relaxed_in": "r²SCAN+rVV10", "relaxed_by": "our DFT code", "cell": {"a": 5.886}, "sites": [["In", "4a", 0, 0, 0], ["P", "4c", 0.25, 0.25, 0.25]], "starting_structure": "a measured one from the Crystallography Open Database"}, "defect_in_r²SCAN+rVV10": {"supercell_vectors_Å": [[-8.829, 0.0, 8.829], [0.0, 8.829, 8.829], [-8.829, 8.829, 0.0]], "the_16_nearest_atoms_from_the_guest_by_charge_Å": {"+2": [["P", 1.5, -1.55, -1.49], ["P", -1.49, -1.54, 1.5], ["P", 1.53, 1.48, 1.54], ["P", -1.53, 1.49, -1.53], ["In", 0.05, 2.95, -2.98], ["In", 2.98, 2.95, -0.05], ["In", -0.05, 2.95, 2.99], ["In", 2.97, 0.01, -2.97], ["In", -2.96, 0.01, 2.98], ["In", -2.99, 2.96, 0.05], ["In", 2.98, -0.1, 2.99], ["In", -0.06, -3.0, -2.96], ["In", -2.98, -0.09, -2.98], ["In", -2.97, -3.0, -0.05], ["In", 2.97, -3.01, 0.07], ["In", 0.07, -3.01, 2.97]], "+1": [["P", -1.54, 1.57, -1.54], ["P", 1.54, 1.58, 1.54], ["P", 1.57, -1.53, -1.59], ["P", -1.59, -1.53, 1.57], ["In", 2.97, -2.95, 0.02], ["In", 0.02, -2.95, 2.97], ["In", 2.96, 0.0, 2.96], ["In", -0.03, -2.95, -2.98], ["In", -2.98, -2.95, -0.03], ["In", -2.97, -0.01, -2.97], ["In", 2.97, 3.0, -0.04], ["In", -0.04, 3.0, 2.97], ["In", 0.03, 3.0, -2.98], ["In", -2.98, 3.0, 0.03], ["In", -2.99, 0.06, 2.98], ["In", 2.98, 0.05, -2.99]], "0": [["P", -1.53, 1.63, -1.53], ["P", 1.46, 1.77, 1.46], ["P", 1.58, -1.41, -1.77], ["P", -1.78, -1.41, 1.57], ["In", -0.14, -2.8, 2.9], ["In", 2.9, -2.8, -0.13], ["In", 2.87, 0.19, 2.87], ["In", -0.06, -2.8, -3.08], ["In", -3.08, -2.8, -0.06], ["In", -3.0, 0.14, -3.0], ["In", -0.11, 3.14, 2.88], ["In", 2.88, 3.15, -0.11], ["In", 2.93, 0.2, -3.11], ["In", -3.11, 0.2, 2.93], ["In", -3.01, 3.09, -0.05], ["In", -0.04, 3.09, -3.01]]}}}, "notes": {"on all the methods": ["Charges from +2 to 0 were calculated, in a supercell of 54 atoms whose images lie 12.5 Å apart. There, at one mean-value k-point, away from Γ, VASP relaxed 31 defect structures with PBEsol, and then, with r²SCAN+rVV10, the best at each charge that the defect held. A relaxation stops, often at its first step in the second functional, once it is predicted to gain under 4 meV more in the first or 8 meV in the second (16 after its first step), and that gain is counted. One that runs out of steps may have up to 50 meV left. The size correction (after Kumagai and Oba) uses a static permittivity of 12.5. Of the structures in PBEsol, 20 began from random distortions, at charges of +2, +1 and 0. Where PBEsol left other forms near the best there, the lowest few were relaxed in r²SCAN+rVV10 too. That stage found no clearly lower state that is counted.", "Only the nearest neighbours are listed, so longer bonds may be left out.", "Every value leaves out spin–orbit coupling, which in r²SCAN+rVV10 narrows the host's gap by 0.03 eV (3%).", "The host was relaxed with its symmetry kept. On a coarser k-mesh that both codes took, VASP's gap with the supercell's PAW files differs from our DFT code's in HSE06 by −0.004 eV (−0.2%), and in DD-RSH-CAM by −0.016 eV (−1.1%).", "DD-RSH-CAM's share of exact exchange comes from the electronic permittivity in r²SCAN, and wasn't made self-consistent. Fitted to the screening in the random-phase approximation on r²SCAN's bands, its inverse range is 1.20 Å⁻¹.", "The search can still miss a lower structure. In 91 settled defects of a random sample, twelve further random starting structures at each charge that they held lowered the least energy at some Fermi level by over 0.1 eV in 11, in r²SCAN's first supercell. The median of those falls was 0.4 eV (17% of the gap), and the largest 1.9 eV. Counting unstable charges too, 27 of 424 states fell by over 0.1 eV. This record's values include no such further random structures.", "To scale any error here, 0.1 eV is 7.1% of this crystal's gap in HSE06. The tests and other runs of ours that the methods' notes cite mostly used earlier builds of the programs."], "on r²SCAN+rVV10": ["Aligned by the mean electrostatic potential, HSE06's valence-band top lies 0.24 eV below r²SCAN+rVV10's, and its conduction-band bottom 0.12 eV above r²SCAN+rVV10's, whose gap is 1.06 eV with the supercell's settings. Unless it is said below, a deep level stays put while those edges move, so its depth changes by that edge's shift.", "With r²SCAN+rVV10, VASP also relaxed the states that are stable or nearly so in a larger supercell, of 128 atoms whose images lie 16.6 Å apart, and corrected them likewise. That changed their energies by −0.02 eV at +2, 0.00 eV at +1 and +0.02 eV at 0. In that cell they and the perfect crystal were last relaxed with four k-points in place of one, which by itself changed their energies by up to 0.02 eV. The results include those changes, while the structures and the relaxation that follows a capture are the first cell's. Any other charge takes the change of the nearest one that was repeated. Counting from the valence-band top, the first cell alone gave (+2/+1) at 0.18 eV; (+1/0) at 0.74 eV.", "At a charge of +2, it has 4 P at 2.62 Å, where In had 4 P at 2.55 Å. At a charge of +1, with one unpaired electron and 82% of the atoms' spin on four P, it has 4 P at 2.70 Å, where In had 4 P at 2.55 Å. At a charge of 0, it has 4 P at 2.71 to 2.76 Å, where In had 4 P at 2.55 Å.", "At a charge of 0 the defect can capture a hole from the valence-band top, which frees 0.76 eV. The atoms then move, by 4.0 amu^½ Å in mass-weighted distance, and give 0.21 eV to phonons, so the emission peaks at 0.55 eV. Of that relaxation, 0.05 eV is the correction for the cell's size, mostly for the ions' polarisation beyond it. The motion and its forces are only those within the cell. By the forces that set off that motion, the phonons' mean energy is 28 meV, and so the Huang–Rhys factor is 7.7. That makes the band 0.18 eV wide at half its height in the cold, and 0.26 eV at 300 K. The two states' parabolas cross 0.36 eV up, which is the classical barrier to capture without light. Any error in HSE06's gap passes into these energies. Stiff modes rule the phonons' mean energy, so the Huang–Rhys factor is a lower bound. In our tests of an earlier version of this method in GaN, emission peaks were 0.15 to 0.9 eV too low, or 4 to 26% of its gap.", "Spin–orbit coupling is left out, and could move a level in the 6p shell of Bi by half an eV or more, though hardly one in its 6s shell. No run was made at a negative charge, since the search stops where PBEsol shows no level of the defect's own for more electrons, so such a state isn't ruled out. That near the valence-band top, and at so high a charge, (+2/+1) may not lie in the gap at all, given the error of the correction for the cell's size.", "The level (+2/+1) lies inside r²SCAN's own valence band, and would leave the gap if it moved with that edge to HSE06's.", "The chemical potentials rest on energies at 0 K in r²SCAN+rVV10, by our DFT code, of the elements, the host and any competing phases, each relaxed within its symmetry and searched for lower magnetic states in small cells. Those phases were picked from lists of known and predicted crystals by earlier calculations and learned potentials' estimates, so one may have been missed. Unmeasured cells that seem to be only the host with a little of the guest weren't counted."], "on HSE06": ["Our DFT code then relaxed the perfect cell and three of the defect's structures in HSE06, on the same lattice but without dispersion forces. The perfect cell's atoms hardly moved. The valence-band top is the perfect cell's highest level, moved by HSE06's step from its k-point to the true top, and the gap of 1.4 eV is HSE06's by our DFT code.", "At each structure's end our DFT code searched for a lower electronic state, with the net spin free. The atoms were held in that search, so it can miss a state that is lower only once they have moved. For the states that count it found none more than 0.03 eV lower.", "With r²SCAN+rVV10, VASP also relaxed the states that are stable or nearly so in a larger supercell, of 128 atoms whose images lie 16.6 Å apart, and corrected them likewise. That changed their energies by −0.02 eV at +2, 0.00 eV at +1 and +0.02 eV at 0. In that cell they and the perfect crystal were last relaxed with four k-points in place of one, which by itself changed their energies by up to 0.02 eV. HSE06 wasn't run in that cell, and its energies at those charges are given the same changes. Any other charge takes the change of the nearest one that was repeated.", "As the Fermi level rises through the gap, the defect's charge goes from +2 to +1, then 0. (+2/+1) lies 0.31 eV above the valence-band top and 1.11 eV below the conduction-band bottom. (+1/0) lies 0.79 eV above the valence-band top and 0.62 eV below the conduction-band bottom. No negative state was found to be stable in the gap.", "Counting from the valence-band top, the study from r²SCAN+rVV10's energies, in the same gap, has (+2/+1) at 0.19 eV; (+1/0) at 0.76 eV.", "At a charge of +2, it has 4 P at 2.61 Å, where In had 4 P at 2.55 Å. At a charge of +1, with one unpaired electron and 66% of the atoms' spin on four P, it has 4 P at 2.67 Å, where In had 4 P at 2.55 Å. At a charge of 0, it has 4 P at 2.68 to 2.73 Å, where In had 4 P at 2.55 Å.", "The defect's own relaxation in HSE06 gained 0.00 eV at +2, 0.01 eV at +1 and 0.01 eV at 0.", "At a charge of 0 the defect can capture a hole from the valence-band top, which frees 0.79 eV. The atoms then move, by 3.4 amu^½ Å in mass-weighted distance, and give 0.19 eV to phonons, so the emission peaks at 0.60 eV. Of that relaxation, 0.04 eV is the correction for the cell's size, mostly for the ions' polarisation beyond it. The motion and its forces are only those within the cell. By the forces that set off that motion, the phonons' mean energy is 27 meV, and so the Huang–Rhys factor is 7.0. That makes the band 0.17 eV wide at half its height in the cold, and 0.24 eV at 300 K. The two states' parabolas cross 0.48 eV up, which is the classical barrier to capture without light. Any error in HSE06's gap passes into these energies. Stiff modes rule the phonons' mean energy, so the Huang–Rhys factor is a lower bound. This hybrid's light, as it's calculated here, wasn't checked against measurement.", "Spin–orbit coupling is left out, and could move a level in the 6p shell of Bi by half an eV or more, though hardly one in its 6s shell. No run was made at a negative charge, since the search stops where PBEsol shows no level of the defect's own for more electrons, so such a state isn't ruled out."], "on DD-RSH-CAM": ["Our DFT code then relaxed the perfect cell and three of the defect's structures in DD-RSH-CAM, on the same lattice but without dispersion forces. The perfect cell's atoms hardly moved. The valence-band top is the perfect cell's highest level, moved by DD-RSH-CAM's step from its k-point to the true top, and the gap of 1.5 eV is DD-RSH-CAM's by our DFT code. DD-RSH-CAM's share of exact exchange falls from 100% at short range to 10% at long range, which is the inverse of the crystal's electronic permittivity, and is half way between at 0.4 Å.", "At each structure's end our DFT code searched for a lower electronic state, with the net spin free. The atoms were held in that search, so it can miss a state that is lower only once they have moved. For the states that count it found none more than 0.03 eV lower.", "With r²SCAN+rVV10, VASP also relaxed the states that are stable or nearly so in a larger supercell, of 128 atoms whose images lie 16.6 Å apart, and corrected them likewise. That changed their energies by −0.02 eV at +2, 0.00 eV at +1 and +0.02 eV at 0. In that cell they and the perfect crystal were last relaxed with four k-points in place of one, which by itself changed their energies by up to 0.02 eV. DD-RSH-CAM wasn't run in that cell, and its energies at those charges are given the same changes. Any other charge takes the change of the nearest one that was repeated.", "As the Fermi level rises through the gap, the defect's charge goes from +2 to +1, then 0. (+2/+1) lies 0.40 eV above the valence-band top and 1.05 eV below the conduction-band bottom. (+1/0) lies 0.87 eV above the valence-band top and 0.58 eV below the conduction-band bottom. No negative state was found to be stable in the gap.", "Counting from the valence-band top, the study from r²SCAN+rVV10's energies, in HSE06's gap of 1.4 eV, has (+2/+1) at 0.19 eV; (+1/0) at 0.76 eV. That puts (+2/+1) 1.22 eV and (+1/0) 0.65 eV below HSE06's conduction-band bottom.", "At a charge of +2, it has 4 P at 2.61 Å, where In had 4 P at 2.55 Å. At a charge of +1, with one unpaired electron and 72% of the atoms' spin on four P and one Bi, it has 4 P at 2.66 Å, where In had 4 P at 2.55 Å. At a charge of 0, it has 4 P at 2.67 to 2.72 Å, where In had 4 P at 2.55 Å.", "The defect's own relaxation in DD-RSH-CAM gained 0.00 eV at +2, 0.01 eV at +1 and 0.01 eV at 0.", "At a charge of 0 the defect can capture a hole from the valence-band top, which frees 0.87 eV. The atoms then move, by 3.6 amu^½ Å in mass-weighted distance, and give 0.19 eV to phonons, so the emission peaks at 0.68 eV. Of that relaxation, 0.04 eV is the correction for the cell's size, mostly for the ions' polarisation beyond it. The motion and its forces are only those within the cell. By the forces that set off that motion, the phonons' mean energy is 27 meV, and so the Huang–Rhys factor is 7.0. That makes the band 0.17 eV wide at half its height in the cold, and 0.24 eV at 300 K. The two states' parabolas cross 0.62 eV up, which is the classical barrier to capture without light. Any error in DD-RSH-CAM's gap passes into these energies. Stiff modes rule the phonons' mean energy, so the Huang–Rhys factor is a lower bound. This hybrid's light, as it's calculated here, wasn't checked against measurement.", "Spin–orbit coupling is left out, and could move a level in the 6p shell of Bi by half an eV or more, though hardly one in its 6s shell. No run was made at a negative charge, since the search stops where PBEsol shows no level of the defect's own for more electrons, so such a state isn't ruled out."]}, "run_times": ["HSE06 single point, with a search for lower states, in our DFT code (54 atoms): 141 s on 8 vCPUs (AMD EPYC).", "HSE06 relaxation, with a search for lower states, in our DFT code (54 atoms): 51 s on 8 vCPUs (AMD EPYC).", "HSE06 band edges of the host in our DFT code (2 atoms): 5 s on 16 vCPUs (AMD EPYC).", "HSE06 relaxation, with a search for lower states, in our DFT code, 3 runs (54 atoms): 11 to 19 s each on one H200.", "DD-RSH-CAM single point, with a search for lower states, in our DFT code (54 atoms): 185 s on 8 vCPUs (AMD EPYC).", "DD-RSH-CAM relaxation, with a search for lower states, in our DFT code (54 atoms): 76 s on 8 vCPUs (AMD EPYC).", "DD-RSH-CAM band edges of the host in our DFT code (2 atoms): 6 s on 16 vCPUs (AMD EPYC).", "DD-RSH-CAM relaxation, with a search for lower states, in our DFT code, 3 runs (54 atoms): 16 to 22 s each on one H200.", "HSE06 single point, with a search for lower states, in our DFT code (54 atoms): 11 s on one H200.", "DD-RSH-CAM single point, with a search for lower states, in our DFT code (54 atoms): 14 s on one H200.", "HSE06 single point of a reference in our DFT code, 2 runs (1 to 2 atoms): 15 to 16 s each on 8 vCPUs (AMD EPYC).", "r²SCAN+rVV10 single point, with a search for lower states, in our DFT code, 4 runs (54 atoms): 34 to 82 s each on 8 vCPUs (AMD EPYC).", "r²SCAN+rVV10 single point of a reference in our DFT code, 2 runs (1 to 2 atoms): 3 to 13 s each on 8 vCPUs (AMD EPYC, Intel Xeon).", "G₀W₀ of the host in our DFT code (2 atoms): 5 s on 16 vCPUs (AMD EPYC).", "G₀W₀ of a doped supercell in our DFT code, 2 runs (54 atoms): 120 to 344 s each on 16 vCPUs (AMD EPYC)."]}